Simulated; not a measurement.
{"formula": "CsCoNpS3", "space_group": "Cmcm", "property": "electric field gradients and quadrupole couplings", "method": {"name": "r²SCAN+rVV10", "program": "dft", "known_error": "In our tests on 74 crystals, none a known magnet or with a U, 83 quadrupole couplings lay typically 10% from the measured ones, but small ones can be far off, and in four salts with nearly degenerate d orbitals Fe's Mössbauer splittings were mostly 1.6 to 3 times too large."}, "notes": ["The gradients are for atoms at rest. Vzz is the tensor's principal value of largest size. A coupling is the size of eQVzz/h, for the isotope's tabulated quadrupole moment Q (Stone, IAEA, INDC(NDS)-0833, 2021). A site's number counts its element's sites in the structure's order.", "Spin–orbit coupling is left out, which can move the gradients at and beside Np. In our tests it moved some heavy elements' by next to nothing, and Bi's in Bi₂Se₃ by over half.", "The gradients are those of the magnetic state, whose order, uneven filling of the orbitals or slight distortion can give a site a gradient or an asymmetry that the structure's symmetry forbids. Where it makes a site's atoms differ, the largest is given. An NQR line leaves out the hyperfine field of that order, which would split it.", "The remaining notes are on the crystal's structure and ground state.", "A partly filled 5f shell has several states in r²SCAN, and a calculation can end in one that is up to 0.1 eV per atom above the lowest, with another gap and another ranking of the magnetic orders.", "The ground state's moments on neptunium are the spins alone, without the orbital moments that spin–orbit coupling brings. The real moments on neptunium, and their order, may be quite different, or they may vanish.", "r²SCAN puts the filled 5f levels of neptunium too high and the empty ones too low, so the real gap may be much wider than r²SCAN's.", "The ground state's two gaps alone don't show whether spin–orbit coupling has inverted the bands.", "r²SCAN+rVV10 can choose the wrong magnetic order, or give one to a crystal that really has none."], "caution": "The crystal's structure or ground state is in some doubt; see the notes after the results.", "values": {"sites": {"Cs": {"Vzz_1e21_V_per_m2": 7.58, "asymmetry": 0.59, "isotope": "133Cs", "quadrupole_coupling_size_MHz": 0.628, "highest_NQR_line_MHz": 0.13}, "Co": {"Vzz_1e21_V_per_m2": 3.41, "asymmetry": 0.33, "Vzz_axis": "along a", "isotope": "59Co", "quadrupole_coupling_size_MHz": 34.6, "highest_NQR_line_MHz": 7.33}, "Np": {"Vzz_1e21_V_per_m2": null}, "S1": {"Vzz_1e21_V_per_m2": 4.28, "asymmetry": 0.5, "isotope": "33S", "quadrupole_coupling_size_MHz": 7.18, "highest_NQR_line_MHz": 3.74}, "S2": {"Vzz_1e21_V_per_m2": 4.33, "asymmetry": 0.19, "isotope": "33S", "quadrupole_coupling_size_MHz": 7.26, "highest_NQR_line_MHz": 3.65}}}, "structure": {"cell": {"a": 3.954, "b": 15.221, "c": 10.348}, "sites": [["Cs", "4c", 0, 0.266, 0.25], ["Co", "4c", 0, 0.5428, 0.25], ["Np", "4a", 0, 0, 0], ["S", "4c", 0, 0.9526, 0.25], ["S", "8f", 0, 0.3836, 0.5592]], "relaxed_in": "r²SCAN+rVV10", "starting_structure": "a calculated one from the Alexandria database"}, "ground_state": {"method": "r²SCAN+rVV10", "program": "dft", "energy_above_hull_meV_per_atom": 0, "magnetic_order": "antiferromagnetic", "kind_of_order_is_decided_in_this_method": false}, "notes_on_the_results": {"notes": ["In 10²¹ V/m², Vzz comes out as +13.4 (asymmetry 0.56) at Np. That isn't given as a value, since the f shell may be partly filled, and this calculation can't be relied on for which of its orbitals are filled.", "By Löwdin's projections, Co's d orbitals hold 7.64 electrons, and dxy + dx²−y² − (dxz + dyz)/2 − dz² is +0.06, with z along the axis of Vzz. These counts move charge from anions to cations, so they compare only between sites with like neighbours, and to about 0.03 electron. A positive imbalance makes Vzz more positive, but uneven p orbitals, which aren't counted, often outweigh it.", "The remaining notes are on the crystal's structure and ground state.", "The magnetic order is undecided, since the lowest states are too close to rank with confidence.", "The gap depends on the order: in r²SCAN+rVV10 and on the same k-points, another state, with a net moment of 1.0 μB per formula unit, has a gap that is 0.07 eV narrower."]}, "run_times": {"this_property": ["r²SCAN+rVV10 single point with electric field gradients (24 atoms, 60 k-points, spin-polarised): 6.3 min on 16 vCPUs (AMD EPYC).", "r²SCAN+rVV10 single point (24 atoms, 60 k-points, spin-polarised): 5.9 min on 16 vCPUs (AMD EPYC).", "Together these used 3.3 vCPU-hours."]}}